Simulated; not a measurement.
{"formula": "K4SnSiSe6", "space_group": "P1", "property": "electric field gradients and quadrupole couplings", "method": {"name": "r²SCAN+rVV10", "program": "dft", "known_error": "In our tests on 74 crystals, 83 quadrupole couplings of various elements lay typically 10% from the measured ones, and within 25% four times in five, though small ones can be far off."}, "notes": ["The gradients are for atoms at rest. Vzz is the tensor's principal value of largest size. A coupling is the size of eQVzz/h, for the isotope's tabulated quadrupole moment Q (Stone, IAEA, INDC(NDS)-0833, 2021). A site's number counts its element's sites in the structure's order.", "Spin–orbit coupling is left out, which can move the gradients at and beside Sn. In our tests it moved some heavy elements' by next to nothing, and Bi's in Bi₂Se₃ by over half.", "The remaining notes are on the crystal's structure and ground state.", "The gap in r²SCAN+rVV10 is typically 20 to 30% too narrow, by our tests."], "caution": "Some of these results are doubtful; see the notes after them.", "structure": {"cell": {"a": 6.832, "b": 7.426, "c": 8.52, "alpha": 74.86, "beta": 73.42, "gamma": 67.15}, "sites": [["K", "1a", 0, 0, 0], ["K", "1a", 0.2061, 0.4099, 0.2294], ["K", "1a", 0.4726, 0.7321, 0.424], ["K", "1a", 0.7541, 0.6663, 0.7968], ["Sn", "1a", 0.4675, 0.2615, 0.7983], ["Si", "1a", 0.7564, 0.1395, 0.4234], ["Se", "1a", 0.2591, 0.611, 0.8261], ["Se", "1a", 0.4047, 0.1459, 0.5596], ["Se", "1a", 0.4776, -0.0002, 0.0459], ["Se", "1a", 0.7439, 0.3744, 0.1971], ["Se", "1a", 0.852, 0.2415, 0.6253], ["Se", "1a", 0.9533, 0.8259, 0.3966]], "relaxed_in": "r²SCAN+rVV10", "starting_structure": "a calculated one from the Open Quantum Materials Database"}, "values": {"sites": {"K1": {"Vzz_1e21_V_per_m2": 1.15, "asymmetry": 0.26, "Vzz_axis": "at 64° to its shortest bond (to Se)", "isotope": "39K", "quadrupole_coupling_size_MHz": 1.67, "highest_NQR_line_MHz": 0.845}, "K2": {"Vzz_1e21_V_per_m2": -0.88, "asymmetry": 0.9, "Vzz_axis": "at 31° to its shortest bond (to Se)", "isotope": "39K", "quadrupole_coupling_size_MHz": 1.29, "highest_NQR_line_MHz": 0.727}, "K3": {"Vzz_1e21_V_per_m2": -1.19, "asymmetry": 0.61, "Vzz_axis": "at 60° to its shortest bond (to Se)", "isotope": "39K", "quadrupole_coupling_size_MHz": 1.73, "highest_NQR_line_MHz": 0.917}, "K4": {"Vzz_1e21_V_per_m2": 1.4, "asymmetry": 0.99, "isotope": "39K", "quadrupole_coupling_size_MHz": 2.04, "highest_NQR_line_MHz": 1.18}, "Sn": {"Vzz_1e21_V_per_m2": -11.9, "asymmetry": 0.89}, "Si": {"Vzz_1e21_V_per_m2": -2.97, "asymmetry": 0.9}, "Se1": {"Vzz_1e21_V_per_m2": 37.6, "asymmetry": 0.13}, "Se2": {"Vzz_1e21_V_per_m2": -29.6, "asymmetry": 0.51}, "Se3": {"Vzz_1e21_V_per_m2": 38.6, "asymmetry": 0.08}, "Se4": {"Vzz_1e21_V_per_m2": 30.7, "asymmetry": 0.08}, "Se5": {"Vzz_1e21_V_per_m2": -29.5, "asymmetry": 0.48}, "Se6": {"Vzz_1e21_V_per_m2": 30.2, "asymmetry": 0.14}}}, "ground_state": {"method": "r²SCAN+rVV10", "program": "dft", "energy_above_hull_meV_per_atom": 9, "magnetic_order": "none"}, "notes_on_the_results": {"notes": ["Where the asymmetry is near 1, Vzz's sign and axis say little."]}, "run_times": {"this_property": ["r²SCAN+rVV10 single point with electric field gradients (12 atoms, 120 k-points): 39 s on 16 vCPUs (Intel Xeon)."]}}